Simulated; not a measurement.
{"formula": "Ni6OF11", "space_group": "Cm", "property": "relaxed structure and formation energy", "method": {"name": "r²SCAN+U (U = 2.4 eV on Ni)", "program": "dft", "known_error": "On oxides and halides with a U in our tests, it missed measured formation enthalpies by 0.03 eV per atom and volumes by 1% on average. Its competing phases and elements may have used any of our builds. Put on one zero, their energies agreed within 0.13 meV per atom in nine of ten, but about one magnetic run in fifty ended in another state."}, "notes": ["A learned potential took the relaxation's first steps, and DFT finished it. No distortion of lower symmetry was looked for, except any that an order of spins or orbitals brings, so the crystal may be unstable against one.", "The hull is built from a list of measured and predicted phases of these elements, in the same method. Most of those were relaxed by a learned potential and then loosely by DFT, which in a few left the potential's cell as it was.", "The energies of the metals with a U, and of O₂, F₂ and Cl₂, each have a shift that is fitted to measured formation enthalpies.", "In our tests on fluorides of Cr and Co, the method favoured the metal's higher valence by about 0.2 eV per metal atom, which bears on the energy above the hull.", "A label such as Ni1 counts that element's sites, in the structure's order.", "The formation energy is relative to Ni's fitted energy, O₂'s fitted energy and F₂'s fitted energy.", "In our tests on five chlorides and bromides, the gap in r²SCAN with a U was up to 1.5 eV too narrow. We have tested no fluoride, whose gap may be several eV too narrow.", "r²SCAN+U can choose the wrong magnetic order, or give one to a crystal that really has none."], "structure": {"cell": {"a": 8.975, "b": 6.62, "c": 7.227, "beta": 111.82}, "sites": [["Ni", "2a", 0, 0, 0], ["Ni", "2a", 0.0019, 0, 0.4866], ["Ni", "2a", 0.3234, 0, 0.3275], ["Ni", "2a", 0.3318, 0, 0.8248], ["Ni", "2a", 0.6631, 0, 0.1583], ["Ni", "2a", 0.6675, 0, 0.6576], ["O", "2a", 0.0978, 0, 0.2887], ["F", "2a", 0.2317, 0, 0.0268], ["F", "2a", 0.4349, 0, 0.6249], ["F", "2a", 0.5578, 0, 0.3582], ["F", "2a", 0.7655, 0, 0.9564], ["F", "2a", 0.9021, 0, 0.6958], ["F", "4b", 0.1662, 0.1979, 0.6577], ["F", "4b", 0.3288, 0.3038, 0.3269], ["F", "4b", 0.4981, 0.1974, 0.9911]], "relaxed_in": "r²SCAN+U (U = 2.4 eV on Ni)", "before_relaxation": {"source": "a calculated one from the Materials Project", "space_group": "Cm", "cell": {"a": 9.078, "b": 6.682, "c": 7.309, "beta": 111.62}, "sites": [["Ni", "2a", 0, 0, 0], ["Ni", "2a", 0.0021, 0, 0.4889], ["Ni", "2a", 0.3253, 0, 0.3286], ["Ni", "2a", 0.3319, 0, 0.8271], ["Ni", "2a", 0.6642, 0, 0.1604], ["Ni", "2a", 0.6669, 0, 0.6599], ["O", "2a", 0.099, 0, 0.2901], ["F", "2a", 0.2316, 0, 0.0291], ["F", "2a", 0.4338, 0, 0.6255], ["F", "2a", 0.5595, 0, 0.3614], ["F", "2a", 0.7663, 0, 0.9579], ["F", "2a", 0.9013, 0, 0.6971], ["F", "4b", 0.1658, 0.1971, 0.6605], ["F", "4b", 0.3306, 0.3042, 0.3275], ["F", "4b", 0.4992, 0.1962, 0.9935]]}}, "values": {"formation_energy_eV_per_atom": -2.151, "energy_above_hull_meV_per_atom": 34, "band_gap_eV": 1.45, "density_g_per_cm3": 4.81, "volume_Å3_per_atom": 11.07, "magnetic_order": "antiferromagnetic", "kind_of_order_is_decided_in_this_method": true, "net_moment_μB_per_formula_unit": 0.0, "dimensions_of_bonding": 3, "is_polar": true, "nearest_neighbours_Å": {"Ni–O": 1.92, "Ni–F": 1.98}, "neighbours": {"Ni1, Ni2 and Ni3": "1 O at 1.92 to 1.94 Å and 5 F at 2.00 to 2.04 Å [NiOF₅ octahedron, angles 78 to 103°]", "Ni4, Ni5 and Ni6": "6 F at 1.98 to 2.02 Å [NiF₆ octahedron, angles 79 to 102°]", "O": "3 Ni (1 at 1.92 and 2 at 1.94 Å)", "F1, F2, F3, F4, F6, F7 and F8": "3 Ni at 1.98 to 2.03 Å", "F5": "3 Ni (2 at 2.02 and 1 at 2.04 Å)"}, "shortest_distances_of_other_pairs_Å": {"Ni–Ni": 2.99}, "lowest_mixture_of_other_formulas": [{"formula": "NiF2", "space_group": "P4_2/mnm", "share_of_atoms": 0.917, "formation_energy_eV_per_atom": -2.309, "structure_is_from": "the Materials Project"}, {"formula": "Ni7O8", "space_group": "Fm-3m", "share_of_atoms": 0.059, "formation_energy_eV_per_atom": -1.166, "structure_is_from": "our own calculations"}, {"formula": "O2", "share_of_atoms": 0.024}], "energy_above_that_mixture_meV_per_atom": 34}, "notes_on_the_results": {"notes": ["Through their 1 O and 5 F, Ni1 to Ni3 each share edges with 2 Ni, and corners with 8 Ni (Ni–O/F–Ni 127 to 133°). Through their 6 F, Ni4 to Ni6 each share edges with 2 Ni, and corners with 8 Ni (Ni–F–Ni 127 to 133°).", "Another structure of this formula, one from the Materials Project in space group Amm2, is level with the crystal, and has nearly the same volume.", "Occupations of the d shells' natural orbitals, out of 1 for each spin, with U = 2.4 eV on Ni: Ni1, majority 1.00 × 5 and minority 1.00 × 2, 0.93, 0.14, 0.10; Ni2, majority 1.00 × 5 and minority 1.00 × 2, 0.92, 0.14, 0.10; Ni3, majority 1.00 × 5 and minority 1.00 × 2, 0.93, 0.14, 0.10; Ni4, majority 1.00 × 5 and minority 1.00 × 3, 0.11, 0.10. Other sites are left out.", "Whether the band gap is direct is left open, since the calculated cell, of 36 atoms, is nearly 6 copies of a smaller one, whose bands it folds together."]}, "run_times": {"relaxation_and_ground_state": ["The learned potential PET-OMat, first guess at the structure, which DFT may not use (18 atoms): 9 s on 4 vCPUs (Intel Xeon).", "r²SCAN+U single point, 27 runs (18 atoms): from 12 s (48 k-points, light settings) to 31 s (48 k-points, spin-polarised) on 4 vCPUs (AMD EPYC), summing to 10 min.", "r²SCAN+U single point, 28 runs (spin-polarised): from 13 s (36 atoms, 24 k-points, light settings) to 73 s (36 atoms, 98 k-points) on 16 vCPUs (AMD EPYC), summing to 11 min.", "r²SCAN+U relaxation, 4 runs (spin-polarised): from 18 s (18 atoms, 48 k-points, 5 steps) to 73 s (36 atoms, 98 k-points, 4 steps) on 16 vCPUs, summing to 2.8 min.", "r²SCAN+U single point with band energies, 2 runs (36 atoms, 98 k-points, spin-polarised): 74 s (bands at 50 k-points) and 99 s (bands at 79 k-points) on 16 vCPUs (AMD EPYC).", "Together these used 5.1 vCPU-hours."]}}